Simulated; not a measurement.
{"formula": "Sr3ZrF10", "space_group": "Cmcm", "property": "electric field gradients and quadrupole couplings", "method": {"name": "r²SCAN", "program": "dft", "known_error": "In our tests on 74 crystals, 83 quadrupole couplings of various elements lay typically 10% from the measured ones, and within 25% four times in five, though small ones can be far off."}, "notes": ["The gradients are for atoms at rest. Vzz is the tensor's principal value of largest size. A coupling is the size of eQVzz/h, for the isotope's tabulated quadrupole moment Q (Stone, IAEA, INDC(NDS)-0833, 2021). A site's number counts its element's sites in the structure's order.", "The remaining notes are on the crystal's structure and ground state.", "The gap of a halide in r²SCAN is typically 25 to 35% too narrow, by our tests."], "caution": "Some of these results are doubtful; see the notes after them.", "structure": {"cell": {"a": 10.435, "b": 12.661, "c": 5.857}, "sites": [["Sr", "4c", 0, 0.1083, 0.25], ["Sr", "8g", 0.2162, 0.3911, 0.25], ["Zr", "4c", 0, 0.6822, 0.25], ["F", "8e", 0.1367, 0, 0], ["F", "8f", 0, 0.3989, 0.0486], ["F", "8g", 0.1693, 0.5924, 0.25], ["F", "16h", 0.1222, 0.2248, 0.5304]], "relaxed_in": "r²SCAN", "starting_structure": "a guess, made by putting other elements into another crystal's structure, and relaxing or resizing it with learned potentials"}, "values": {"sites": {"Sr1": {"Vzz_1e21_V_per_m2": -2.97, "asymmetry": 0.02, "Vzz_axis": "along c", "isotope": "87Sr", "quadrupole_coupling_size_MHz": 21.9, "highest_NQR_line_MHz": 3.65}, "Sr2": {"Vzz_1e21_V_per_m2": -4.07, "asymmetry": 0.27, "Vzz_axis": "along a", "isotope": "87Sr", "quadrupole_coupling_size_MHz": 30.0, "highest_NQR_line_MHz": 4.98}, "Zr": {"Vzz_1e21_V_per_m2": -7.82, "asymmetry": 0.94, "isotope": "91Zr", "quadrupole_coupling_size_MHz": 33.3, "highest_NQR_line_MHz": 8.89}, "F1": {"Vzz_1e21_V_per_m2": -1.11, "asymmetry": 0.69}, "F2": {"Vzz_1e21_V_per_m2": 4.12, "asymmetry": 0.65}, "F3": {"Vzz_1e21_V_per_m2": 4.77, "asymmetry": 0.13}, "F4": {"Vzz_1e21_V_per_m2": 3.9, "asymmetry": 0.5}}}, "ground_state": {"method": "r²SCAN", "program": "dft", "energy_above_hull_meV_per_atom": 2, "magnetic_order": "none"}, "notes_on_the_results": {"notes": ["Where the asymmetry is near 1, Vzz's sign and axis say little."]}, "run_times": {"this_property": ["r²SCAN single point with electric field gradients (28 atoms, 120 k-points): 10 s on 16 vCPUs (AMD EPYC)."]}}